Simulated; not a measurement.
{"formula": "K4Tl3Br8", "space_group": "C2/m", "property": "magnetic ground state among collinear orders", "method": {"name": "r²SCAN+rVV10", "program": "dft", "known_error": "On oxides and halides that come out as metals without a U in our tests, it told rightly whether a magnet has a net moment or is an antiferromagnet in 25 of 44, and gave moments to 32 of 38 that have no magnetic order. Its competing phases and elements may have used any of our builds. Put on one zero, their energies agreed within 0.13 meV per atom in nine of ten, but about one magnetic run in fifty ended in another state."}, "notes": ["The moments are spins alone, and a site's is that within a sphere whose radius is about 0.4 of its atom's shortest bond.", "A label such as Tl1 counts that element's sites, in the structure's order.", "The values with spin–orbit coupling rest on a further run, with no atom moved and the spins started along c. All the others leave it out.", "Without a U, r²SCAN+rVV10 can turn an insulating oxide or halide with moments into a metal.", "r²SCAN+rVV10 can give a metal moments that are too large, or that the real one lacks, and can choose the wrong order."], "caution": "Some of these results are doubtful; see the notes after them.", "structure": {"cell": {"a": 12.722, "b": 12.827, "c": 9.037, "beta": 134.03}, "sites": [["K", "2a", 0, 0, 0], ["K", "2d", 0, 0.5, 0.5], ["K", "4e", 0.25, 0.25, 0], ["Tl", "2b", 0, 0.5, 0], ["Tl", "4f", 0.25, 0.25, 0.5], ["Br", "4g", 0, 0.2486, 0], ["Br", "4h", 0, 0.2486, 0.5], ["Br", "4i", 0.2466, 0, 0.5001], ["Br", "4i", 0.257, 0, 0.0099]], "relaxed_in": "r²SCAN+rVV10", "starting_structure": "a calculated one from the Alexandria database"}, "values": {"magnetic_order": "ferromagnetic", "kind_of_order_is_decided_in_this_method": false, "net_moment_μB_per_formula_unit": 0.25, "magnetisation_T": 0.005, "site_moments_μB": {"Tl1": 0.05, "Br4": 0.04}, "spin_polarisation_at_fermi_level_percent": -34, "with_spin_orbit": {"net_spin_moment_μB_per_formula_unit": 0.25}, "without_it_on_the_same_k_points": {"net_spin_moment_μB_per_formula_unit": 0.26}, "list_of_orders": [{"order": "parallel spins", "energy_meV_per_magnetic_atom": 0}, {"order": "no moments", "energy_meV_per_magnetic_atom": 1.7}]}, "ground_state": {"method": "r²SCAN+rVV10", "program": "dft", "energy_above_hull_meV_per_atom": 67}, "notes_on_the_results": {"notes": ["By their coarse meshes of k-points, the list's energies can be several meV off.", "The polarisation is averaged over about 0.1 eV, and is negative since it favours the minority spin.", "The magnetic order is undecided, since no order with opposed spins was tried. The values are for parallel spins.", "This is the lowest state found from two collinear starts. The list's distances and energies, per magnetic atom, are from rougher runs with fewer k-points, on the structure relaxed from parallel spins. With the two compared states relaxed and with the full k-points, the best other state lies 0.8 meV per magnetic atom higher. The atoms that count as magnetic here are 1/3 of the Tl and 1/4 of the Br.", "By the formula's charges, its Tl has a partly filled s shell, so in the real crystal those ions may split into two valences, and have no moments. In our tests the lowest forms of BaBiO₃, SrBiO₃ and BiO₂ had two Bi sites and no moments."]}}